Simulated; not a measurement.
{"formula": "Cs6Rb2Au2O", "space_group": "C2/m", "property": "relaxed structure and formation energy", "method": {"name": "r²SCAN", "program": "our DFT code", "known_error": "On alloys and other crystals with few anions or none in our tests, it missed measured formation enthalpies by 0.05 eV per atom and volumes by 1.5% on average. Its competing phases and elements may have used any of our builds. Put on one zero, their energies agreed within 0.13 meV per atom in nine of ten, but about one magnetic run in fifty ended in another state."}, "notes": ["The values with spin–orbit coupling rest on a further run, with no atom moved. All the others leave it out. In our tests on six compounds, our DFT code and VASP differed by 0.01 eV per atom on average in the coupling's effect on the formation energy.", "The hull is built from a list of measured and predicted phases of these elements, in the same method. Most of those were relaxed by a learned potential and then loosely by DFT, which in a few left the potential's cell as it was.", "In our tests the cohesive energies of 22 transition metals missed by 0.4 eV per atom on average, and a compound carries its elements' errors in proportion.", "The states at the Fermi level are averaged over about 0.1 eV.", "A label such as Cs1 counts that element's sites, in the structure's order.", "The formation energy is relative to bcc Cs, bcc Rb, fcc Au and O₂ molecules.", "Our list of phases has no other structure of this formula, so none was compared."], "values": {"formation_energy_eV_per_atom": -0.421, "energy_above_hull_meV_per_atom": 42, "cohesive_energy_eV_per_atom": 1.81, "band_gap_eV": 0.0, "states_at_fermi_level_per_eV_per_atom": 0.51, "unenhanced_sommerfeld_coefficient_mJ_per_K2_per_mol_of_atoms": 1.2, "density_g_per_cm3": 3.2, "volume_Å3_per_atom": 64.94, "magnetic_order": "none", "formation_energy_with_spin_orbit_eV_per_atom": -0.402, "band_gap_with_spin_orbit_eV": 0.0, "states_at_fermi_level_with_spin_orbit_per_eV_per_atom": 0.52, "dimensions_of_bonding": 3, "is_polar": false, "nearest_neighbours_Å": {"Cs–O": 2.88, "Cs–Au": 3.6, "Cs–Rb": 4.92}, "neighbours": {"Cs1": "1 O at 2.88 Å, 2 Au at 3.60 Å, 4 Cs (2 at 4.07 and 2 at 4.12 Å) and 2 Rb at 4.92 Å", "Cs2": "1 O at 2.91 Å, 2 Au at 3.60 and 3.61 Å, 4 Cs (2 at 4.07, 1 at 4.12 and 1 at 4.16 Å) and 2 Rb at 4.93 and 4.99 Å", "Rb": "6 Cs (2 at 4.92, 2 at 4.93 and 2 at 4.99 Å) and 3 Rb (2 at 5.04 and 1 at 5.05 Å)", "Au": "6 Cs (4 at 3.60 and 2 at 3.61 Å)", "O": "6 Cs (2 at 2.88 and 4 at 2.91 Å) [OCs₆ octahedron]"}, "lowest_mixture_of_other_formulas": [{"formula": "Cs11O3", "space_group": "P2_1/c", "share_of_atoms": 0.424, "formation_energy_eV_per_atom": -0.767, "structure_is_from": "the Materials Project"}, {"formula": "Cs3Rb2Au4", "space_group": "P2_1/c", "share_of_atoms": 0.409, "formation_energy_eV_per_atom": -0.333, "structure_is_from": "our own calculations"}, {"formula": "Cs5Rb", "space_group": "Cmmm", "share_of_atoms": 0.091, "formation_energy_eV_per_atom": -0.018, "structure_is_from": "Alexandria"}, {"formula": "Rb", "share_of_atoms": 0.076}], "energy_above_that_mixture_meV_per_atom": 42}, "structure": {"cell": {"a": 8.649, "b": 15.262, "c": 10.826, "beta": 91.1}, "sites": [["Cs", "4i", 0.2798, 0, 0.6488], ["Cs", "8j", 0.1313, 0.1362, 0.3461], ["Rb", "4g", 0, 0.3346, 0], ["Au", "4h", 0, 0.3312, 0.5], ["O", "2c", 0, 0, 0.5]], "relaxed_in": "r²SCAN", "before_relaxation": {"source": "a calculated one from the Alexandria database", "space_group": "C2/m", "cell": {"a": 8.815, "b": 15.447, "c": 10.706, "beta": 91.11}, "sites": [["Cs", "4i", 0.2794, 0, 0.6525], ["Cs", "8j", 0.1318, 0.1368, 0.342], ["Rb", "4g", 0, 0.3349, 0], ["Au", "4h", 0, 0.3321, 0.5], ["O", "2c", 0, 0, 0.5]]}}, "notes_on_the_results": {"notes": ["DFT reaches this structure both by itself and after a learned potential has taken the relaxation's first steps. No distortion of lower symmetry was looked for, except any that an order of spins or orbitals brings, so the crystal may be unstable against one.", "Weak moments appear on a coarse mesh of k-points, but the finest leaves only a net 0.16 μB in its cell of 11 atoms, which counts as a trace."]}, "run_times": {"relaxation_and_ground_state": ["The learned potential PET-MAD, first guess at the structure, which DFT may not use (11 atoms): 24 s on 4 vCPUs (Intel Xeon).", "Our DFT code, r²SCAN single point, 3 runs (11 atoms): from 15 s (48 k-points, light settings) to 67 s (18 k-points, spin-polarised) on 4 vCPUs (Intel Xeon), summing to 2.0 min.", "Our DFT code, r²SCAN single point, 3 runs (11 atoms, 48 k-points, spin-polarised, light settings): 27 to 32 s each on 16 vCPUs (Intel Xeon), summing to 87 s.", "Our DFT code, r²SCAN relaxation, 4 runs (11 atoms): from 31 s (63 k-points, 7 steps) to 2.3 min (144 k-points, spin-polarised, 2 steps) on 16 vCPUs (Intel Xeon), summing to 5.5 min.", "Our DFT code, r²SCAN single point with band energies (11 atoms, 72 k-points, bands at 129 k-points): 28 s on 16 vCPUs (Intel Xeon).", "Our DFT code, r²SCAN single point with density of states (11 atoms, 36 k-points, 288-point k-mesh for the density of states): 16 s on 16 vCPUs (Intel Xeon).", "Our DFT code, r²SCAN+SOC single point with density of states (11 atoms, 36 k-points, 288-point k-mesh for the density of states): 74 s on 16 vCPUs (Intel Xeon).", "Together these used 2.5 vCPU-hours."]}}